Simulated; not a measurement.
{"material": "amorphous Al₅₂Hf₂₄Zr₁₆Ti₈ oxide", "family": "amorphous high-κ oxides", "design": {"base": "Al", "second": "Hf", "second_percent": 24, "third": "Ti", "third_percent": 8, "fourth": "Zr", "fourth_percent": 16, "nitrogen": 0}, "nominal_atomic_percent": {"Al": 18.98, "Hf": 8.76, "O": 63.5, "Ti": 2.92, "Zr": 5.84}, "method": "One cell of this glass, which learned potentials quenched from the melt and DFT then relaxed. One cell's values scatter about the glass's. Springs kept the hot anions from pairing. So fast a quench leaves more disorder than a real glass has, and the composition may really crystallise or unmix. VASP then calculated the cells in r²SCAN+rVV10 at one k-point, without spin. A learned potential proposes how the ions follow a strain or a field, and directions in which it slides are pinned. That can leave one cell's modulus a fifth too high. The moduli are Voigt's averages, an upper bound. Neighbours are counted within 1.32 times the cation's usual distance to its three nearest anions, and their means are over the cations. The mean bond length averages each kind of bond's median. The formation energy is from the elements' crystals and molecules, with no correction. The electrons' responses are plain r²SCAN's. The spectrum is of independent electrons on a finer mesh, with the empty bands raised by HSE06's shift. Tauc's line is fitted where α is 30,000 to 200,000 per cm, and no gap is given where it ends well below the cells' lowest transitions. The index is at 633 nm, from ε∞ in a finite field, with that spectrum's dispersion.", "check_against_measurements": {"summary": "Against measurements on dense films and bulk glasses of oxides and oxynitrides, this method's mean error, and its root-mean-square error in a change, were: density 1% low and 5% (45 cases); Young's modulus 18% low and 21% (29 cases); index 1% high and 3% (34 cases); dielectric constant κ 3% low and 37% (76 cases); Tauc gap 13% low and 23% (31 cases, and 1 with no value). Over amorphous materials of all sorts, they were 1% high and 2% for 50 bond lengths, and 1% high and 13% for 53 coordination numbers. No formation energy or thermal conductivity was compared.", "properties": {"density": {"bar": "met", "least_change_taken_as_resolved": "12%"}, "Young's modulus": {"bar": "missed, with an error in a change of 21% (23% among films), against a bar of 11% and 64% for predicting no change", "least_change_taken_as_resolved": "26%"}, "refractive index": {"bar": "missed, with an error in a change of 4.1% among films, against a bar of 3.5% and 19% for predicting no change", "least_change_taken_as_resolved": "7%"}, "dielectric constant κ": {"bar": "missed, with an error in a change of 37% (45% among films), against a bar of 15% and 90% for predicting no change", "least_change_taken_as_resolved": "57%"}, "Tauc gap": {"bar": "missed, with an error in a change of 23%, against a bar of 9% and 39% for predicting no change", "least_change_taken_as_resolved": "26%"}, "mean bond length": {"bar": "missed, with an error in a change of 2.7% among films, against a bar of 2% and 22% for predicting no change", "least_change_taken_as_resolved": "4%"}, "mean coordination number": {"bar": "missed, with an error in a change of 13% (15% among films), against a bar of 10% and 69% for predicting no change", "least_change_taken_as_resolved": "17%"}}}, "atoms_in_the_cell": {"Al": 20, "Hf": 9, "O": 66, "Ti": 3, "Zr": 6}, "density_g_per_cm3": 5.404, "youngs_modulus_gpa": 130.71, "mean_coordination": 5.342, "mean_bond_length_angstrom": 1.958, "formation_energy_ev_per_atom": -3.411, "static_dielectric_constant": 14.923, "refractive_index": 1.938, "tauc_gap_ev": 4.709, "bulk_modulus_gpa": 101.034, "shear_modulus_gpa": 50.885, "electronic_dielectric_constant": 3.658, "hse06_gap_between_levels_at_gamma_ev": 4.791, "failures": [], "structure_from_the_learned_potential": {"cubic_cell_side_angstrom": 10.631, "positions_angstrom": {"Al": [[0.573, 5.605, 4.856], [8.101, 4.416, 8.993], [2.305, 1.647, 9.856], [5.454, 4.986, 6.019], [6.395, 8.469, 0.928], [9.121, 6.779, 6.835], [9.005, 6.887, 10.374], [3.611, 6.272, 4.032], [1.404, 7.552, 9.512], [5.404, 2.955, 9.889], [3.133, 4.066, 1.05], [6.668, 0.411, 4.934], [6.988, 2.882, 6.011], [7.907, 4.811, 3.866], [3.661, 7.11, 0.742], [4.573, 8.983, 5.759], [2.11, 2.801, 4.101], [2.055, 8.074, 5.873], [6.106, 0.292, 7.981], [9.244, 8.753, 2.097]], "Hf": [[3.787, 2.09, 6.962], [6.613, 5.208, 1.231], [6.708, 7.725, 8.131], [4.955, 0.531, 0.63], [3.671, 9.991, 3.121], [0.902, 4.349, 7.751], [6.87, 7.974, 4.23], [10.465, 3.356, 0.065], [3.481, 9.697, 8.511]], "O": [[10.601, 2.739, 6.861], [8.742, 2.703, 9.677], [5.563, 9.375, 8.781], [7.498, 8.598, 2.361], [9.626, 4.523, 4.192], [3.698, 2.684, 10.547], [6.687, 10.193, 0.559], [5.174, 1.661, 8.684], [4.586, 9.145, 1.535], [3.003, 6.441, 2.382], [5.335, 6.141, 7.376], [3.412, 5.412, 10.524], [2.521, 1.038, 8.144], [1.168, 1.722, 0.635], [0.443, 6.645, 3.468], [3.043, 4.028, 7.637], [7.073, 4.673, 5.391], [1.288, 3.081, 9.32], [8.661, 7.436, 5.17], [9.44, 2.129, 1.433], [1.048, 4.695, 1.151], [6.97, 0.986, 6.593], [8.001, 6.046, 8.048], [6.369, 2.01, 0.407], [7.464, 7.786, 10.186], [4.891, 4.205, 1.55], [1.325, 4.012, 5.093], [0.589, 1.854, 3.857], [7.839, 3.333, 7.542], [7.903, 9.848, 4.639], [3.277, 0.081, 10.293], [10.055, 4.692, 9.054], [8.593, 2.249, 5.306], [7.256, 6.24, 3.078], [2.25, 6.463, 5.191], [6.232, 2.03, 4.469], [2.914, 9.218, 4.816], [4.527, 1.127, 2.468], [3.375, 2.018, 4.995], [4.877, 7.435, 4.447], [9.5, 10.154, 1.062], [4.531, 10.62, 6.846], [1.739, 6.219, 8.38], [5.479, 6.892, 1.002], [7.012, 3.804, 2.707], [10.25, 7.629, 9.359], [1.545, 9.11, 8.702], [6.239, 8.439, 6.308], [9.831, 7.284, 1.304], [5.349, 3.342, 6.638], [3.427, 8.213, 7.001], [10.443, 5.701, 6.47], [8.415, 5.243, 0.17], [7.665, 0.383, 8.846], [10.09, 0.555, 9.115], [1.816, 7.575, 0.589], [6.261, 4.463, 9.735], [4.482, 4.792, 4.508], [2.891, 3.341, 2.669], [0.376, 8.418, 6.277], [10.187, 9.457, 3.475], [3.68, 7.722, 9.586], [8.572, 8.399, 7.524], [1.963, 10.382, 2.345], [9.757, 10.621, 6.482], [5.417, 9.919, 4.376]], "Ti": [[0.952, 6.43, 1.816], [10.18, 2.925, 5.022], [9.567, 9.248, 5.188]], "Zr": [[10.252, 9.462, 8.188], [8.934, 1.615, 7.65], [3.685, 5.839, 8.58], [0.257, 0.698, 2.109], [5.014, 3.09, 3.28], [8.224, 0.945, 0.108]]}}, "structure_relaxed_by_dft": {"cubic_cell_side_angstrom": 10.615, "positions_angstrom": {"Al": [[0.571, 5.598, 4.844], [8.082, 4.408, 8.985], [2.278, 1.64, 9.83], [5.445, 4.985, 6.007], [6.384, 8.456, 0.921], [9.117, 6.773, 6.839], [8.996, 6.855, 10.336], [3.603, 6.257, 4.035], [1.411, 7.545, 9.493], [5.386, 2.961, 9.879], [3.116, 4.058, 1.044], [6.652, 0.404, 4.947], [6.98, 2.885, 6.007], [7.898, 4.801, 3.862], [3.658, 7.122, 0.748], [4.562, 8.965, 5.745], [2.109, 2.781, 4.087], [2.042, 8.061, 5.861], [6.114, 0.281, 7.983], [9.228, 8.723, 2.088]], "Hf": [[3.799, 2.08, 6.942], [6.599, 5.192, 1.239], [6.697, 7.718, 8.124], [4.944, 0.531, 0.59], [3.675, 9.972, 3.106], [0.908, 4.351, 7.745], [6.86, 7.964, 4.231], [10.443, 3.353, 0.07], [3.47, 9.687, 8.49]], "O": [[10.585, 2.747, 6.84], [8.718, 2.702, 9.666], [5.547, 9.368, 8.802], [7.485, 8.581, 2.362], [9.62, 4.529, 4.171], [3.68, 2.679, 10.518], [6.682, 10.181, 0.574], [5.175, 1.643, 8.69], [4.563, 9.111, 1.505], [3.001, 6.435, 2.385], [5.333, 6.138, 7.365], [3.4, 5.414, 10.522], [2.518, 1.048, 8.116], [1.155, 1.727, 0.634], [0.438, 6.655, 3.466], [3.042, 4.02, 7.617], [7.066, 4.672, 5.389], [1.282, 3.084, 9.302], [8.643, 7.422, 5.173], [9.417, 2.121, 1.441], [1.055, 4.685, 1.151], [6.968, 0.997, 6.598], [7.998, 6.045, 8.058], [6.355, 2.018, 0.409], [7.461, 7.779, 10.173], [4.883, 4.189, 1.534], [1.333, 4.008, 5.067], [0.587, 1.845, 3.85], [7.834, 3.335, 7.532], [7.894, 9.839, 4.638], [3.244, 0.081, 10.272], [10.037, 4.695, 9.052], [8.573, 2.261, 5.283], [7.228, 6.227, 3.082], [2.243, 6.451, 5.186], [6.212, 2.021, 4.484], [2.905, 9.204, 4.804], [4.535, 1.114, 2.446], [3.378, 1.999, 4.973], [4.87, 7.416, 4.464], [9.485, 10.124, 1.053], [4.542, 10.604, 6.829], [1.74, 6.206, 8.368], [5.473, 6.878, 0.992], [7.007, 3.786, 2.71], [10.239, 7.607, 9.331], [1.536, 9.106, 8.687], [6.229, 8.452, 6.312], [9.816, 7.261, 1.287], [5.348, 3.347, 6.646], [3.418, 8.204, 6.987], [10.427, 5.688, 6.46], [8.395, 5.218, 0.178], [7.688, 0.341, 8.831], [10.12, 0.59, 9.098], [1.81, 7.575, 0.59], [6.235, 4.468, 9.704], [4.475, 4.774, 4.499], [2.89, 3.327, 2.659], [0.367, 8.398, 6.281], [10.162, 9.431, 3.467], [3.66, 7.712, 9.564], [8.554, 8.39, 7.514], [1.966, 10.381, 2.345], [9.743, 10.613, 6.474], [5.416, 9.892, 4.356]], "Ti": [[0.957, 6.426, 1.817], [10.163, 2.924, 5.006], [9.554, 9.239, 5.187]], "Zr": [[10.227, 9.46, 8.19], [8.934, 1.625, 7.645], [3.69, 5.813, 8.58], [0.247, 0.687, 2.104], [5.005, 3.064, 3.26], [8.206, 0.943, 0.117]]}}, "run_times": ["melt and quench on the learned potential PET-MAD-S 1.6, 6 runs (99 to 104 atoms): 4,890 to 5,339 s each on 4 vCPUs (AMD EPYC).", "r²SCAN+rVV10 relaxation in VASP, 6 runs (99 to 104 atoms): 303 to 604 s each on 16 vCPUs (AMD EPYC, Intel Xeon).", "r²SCAN response to a field in VASP, 4 runs (99 to 104 atoms): 1,067 to 2,091 s each on 16 vCPUs (AMD EPYC, Intel Xeon).", "r²SCAN+rVV10 force constants in VASP, 4 runs (99 to 104 atoms): 626 to 779 s each on 16 vCPUs (AMD EPYC, Intel Xeon).", "r²SCAN+rVV10 elastic constants in VASP, 6 runs (99 to 104 atoms): 757 to 1,474 s each on 16 vCPUs (AMD EPYC, Intel Xeon).", "HSE06 levels in VASP, 4 runs (99 to 104 atoms): 141 to 183 s each on 16 vCPUs (AMD EPYC, Intel Xeon).", "r²SCAN optical spectrum in VASP, 4 runs (99 to 104 atoms): 536 to 1,330 s each on 16 vCPUs (AMD EPYC, Intel Xeon)."]}